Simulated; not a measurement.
{"formula": "Nb2MoSn", "space_group": "P4_2/mmc", "property": "optical response and colour of a metal", "method": {"name": "r²SCAN", "program": "dft", "known_error": "In our tests on 21 metals, its reflectance near 633 nm missed the measured one by 4 percentage points in the median, but by 19 to 28 in copper, TiN and AuAl₂, and in an earlier test by 38 in VN."}, "notes": ["The spectrum is that of independent particles, without local fields or spin–orbit coupling. The free electrons' damping isn't calculated, but taken as 0.1 eV. The transitions between bands are smeared by 0.1 eV, and their lifetimes, which would smooth peaks and dips, are left out.", "A reflectance is a flat surface's at normal incidence, and the colour is that of its mirror reflection in daylight. They and ε are means over polarisations. The film is free-standing and has that mean ε, and the sunlight is AM1.5G. The sphere is far smaller than the wavelength, and a value for a range is a mean over photon energy. The dip is the lowest clear local minimum from 390 to 750 nm, and its place is only rough.", "The lowest plasmon is taken as the first energy at which ε₁ rises through zero with an ε₂ under 2, or under 5 if that zero is sharp. The strongest peak of energy loss can lie far higher. Over 8 eV ε₁ often grazes zero, so the plasmon can be many eV wide, and another zero could have counted. Its energy hasn't been tested against measurement."], "structure": {"cell": {"a": 5.218, "c": 5.24}, "sites": [["Nb", "4j", 0.2504, 0, 0], ["Mo", "2f", 0.5, 0.5, 0.25], ["Sn", "2c", 0, 0.5, 0]], "relaxed_in": "r²SCAN", "starting_structure": "a guess, made by putting other elements into another crystal's structure, and relaxing or resizing it with learned potentials"}, "values": {"unscreened_plasma_energy_of_free_electrons_eV": 2.49, "least_unscreened_plasma_energy_over_polarisations_eV": 2.41, "polarisation_of_plasmon_and_onset": "none, as they are those of the mean ε", "lowest_plasmon_eV": 20.27, "interband_onset_eV": null, "reflectance_percent": {"450 nm": 58, "550 nm": 56, "633 nm": 56, "650 nm": 57}, "permittivity_at_633_nm": {"ε1": 3.7, "ε2": 26}, "dip_in_reflectance": {"wavelength_nm": 600, "reflectance_percent": 55}, "interband_ε2": {"0.5 eV": 88, "0.75 eV": 63, "1 eV": 46, "1.25 eV": 42, "1.5 eV": 37, "2 eV": 26, "3 eV": 24, "5 eV": 9.6}, "colour_CIELAB": {"L*": 80, "a*": 0, "b*": -2, "C*": 2}, "sunlight_absorbed_by_an_opaque_piece_percent": 39, "daylight_through_a_10_nm_film_percent": 16, "width_of_hyperbolic_range_eV": 0.0, "absorption_of_a_small_sphere_in_water_um2_per_um3": {"400 to 700 nm": 9.5, "700 to 1350 nm": 3.6}, "mean_interband_ε2_from_800_to_2500_nm": 53}, "ground_state": {"method": "r²SCAN", "program": "dft", "energy_above_hull_meV_per_atom": 0, "magnetic_order": "none"}, "notes_on_the_results": {"notes": ["The free electrons' plasma energy is 2.49 eV (2.4 across c and 2.6 along c). The mean ε₁ first rises through zero at 0.39 eV, but with an ε₂ of 115 that is too damped to count as a plasmon. The lowest zero that is sharp, or has little loss, is the plasmon at 20.27 eV.", "The mean ε₂ of the transitions between bands is already over 1 at 0.3 eV, the lowest energy that is looked at, so no onset is given. A clear window, in which it stays under 1 just above the plasmon, is looked for only where the plasmon lies under 5 eV.", "The absorption of a small sphere of it in water has no strong, clear peak between 0.5 and 5 eV, but rises to 56 μm² per μm³ by 5 eV. The sphere's plasmon needs ε₁ near −3.5 and a small ε₂.", "From 0.3 eV, the lowest energy that is looked at, to 0.66 eV, ε₁ is negative for one polarisation and positive for another, and that is the widest of several such stretches. But to count as hyperbolic it has to be larger in size than ε₂ in both, and no such range is 0.05 eV wide. Within that stretch it comes nearest at 0.46 eV, where ε is 14 + 110i across c and −14 + 79i along c."]}, "run_times": {"this_property": ["r²SCAN single point with independent-particle optics (8 atoms, 432 k-points, 73 empty bands, k·p interpolation between the k-points): 19 min on 4 vCPUs (AMD EPYC)."]}}